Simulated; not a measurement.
{"formula": "Y4Ir2Cu", "space_group": "R-3m", "property": "electric field gradients and quadrupole couplings", "method": {"name": "r²SCAN", "program": "dft", "known_error": "These runs use's own PAW data, which differ from the ground state's."}, "notes": ["The gradients are for atoms at rest. Vzz is the tensor's principal value of largest size. A coupling is the size of eQVzz/h, for the isotope's tabulated quadrupole moment Q (Stone, IAEA, INDC(NDS)-0833, 2021). A site's number counts its element's sites in the structure's order.", "Spin–orbit coupling is left out, which can move the gradients at and beside Ir. In our tests it moved some heavy elements' by next to nothing, and Bi's in Bi₂Se₃ by over half."], "caution": "Some of these results are doubtful; see the notes after them.", "structure": {"cell": {"a": 4.832, "c": 23.518}, "sites": [["Y", "6c", 0, 0, 0.1267], ["Y", "6c", 0, 0, 0.377], ["Ir", "6c", 0, 0, 0.2511], ["Cu", "3a", 0, 0, 0]], "relaxed_in": "r²SCAN", "starting_structure": "a calculated one from the Alexandria database"}, "values": {"sites": {"Y1": {"Vzz_1e21_V_per_m2": -3.95, "asymmetry": 0.0}, "Y2": {"Vzz_1e21_V_per_m2": 3.81, "asymmetry": 0.0}, "Ir": {"Vzz_1e21_V_per_m2": 0.46, "asymmetry": 0.0, "Vzz_axis": "along c (towards a neighbouring Y)", "isotope": "191Ir", "quadrupole_coupling_size_MHz": 9.08, "highest_NQR_line_MHz": 4.54}, "Cu": {"Vzz_1e21_V_per_m2": 0.08, "asymmetry": 0.0, "isotope": "63Cu", "quadrupole_coupling_size_MHz": 0.407, "highest_NQR_line_MHz": 0.204}}}, "ground_state": {"method": "r²SCAN", "program": "dft", "energy_above_hull_meV_per_atom": 17, "magnetic_order": "none"}, "notes_on_the_results": {"notes": ["At Ir, a coarser mesh of k-points changes the gradient by 21%.", "By Löwdin's projections in the DFT code, Ir's d orbitals hold 8.18 electrons, and dxy + dx²−y² − (dxz + dyz)/2 − dz² is +0.01, with z along the axis of Vzz. These counts move charge from anions to cations, so they compare only between sites with like neighbours, and to about 0.03 electron. A positive imbalance makes Vzz more positive, but uneven p orbitals, which aren't counted, often outweigh it.", "The gradient at Ir is less sure than the known error says.", "At Y1, Y2 and Cu, a coarser mesh of k-points may change the gradient by up to a quarter, or by 0.04 × 10²¹ V/m² where it is small."]}, "run_times": {"this_property": ["r²SCAN single point with electric field gradients (7 atoms, 2,916 k-points): 76 s on 4 vCPUs (Intel Xeon).", "r²SCAN single point with electric field gradients on a coarser k-mesh as a check (7 atoms, 1,323 k-points): 71 s on 4 vCPUs (Intel Xeon).", "r²SCAN single point (7 atoms, 500 k-points): 19 s on 4 vCPUs (AMD EPYC).", "Together these used 11 vCPU-minutes."]}}